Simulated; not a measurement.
{"formula": "C16H15CdClN2O2S", "space_group": "P-1", "property": "effective masses", "method": {"name": "r²SCAN+rVV10 without spin–orbit coupling or phonons, as the bare bands' conductivity masses, averaged over each edge's carriers at 300 K", "program": "The DFT code and BoltzTraP2 26.3.1"}, "notes": ["A carrier's mass is the harmonic mean over directions.", "The distance to the next band is the least at one k-point, among the states within 0.1 eV of the edge.", "A density-of-states mass gives the effective density of states at 300 K, and can lie under the conductivity mass where a band isn't parabolic.", "Values are capped at 50 mₑ. A heavier mass is only rough, and the interpolation's noise can make it far too light.", "Coordinates of k are in the reciprocal axes of the conventional cell.", "The remaining notes are on the crystal's structure and ground state.", "The gap in r²SCAN+rVV10 is typically 20 to 30% too narrow, by our tests."], "caution": "Some of these results are doubtful; see the notes after them.", "values": {"electron_mass_mₑ": 8.6, "electron_masses_by_direction_mₑ": {"along a": 3.2, "at 6° from b": 26, "normal to the ab plane": "over 50"}, "electron_density_of_states_mass_mₑ": 7.4, "effective_density_of_conduction_states_at_300_K_per_cm3": 5e+20, "conduction_bottom_at": "zone-boundary point k = (0, 0.5, 0.5)", "distance_to_the_next_conduction_band_eV": 0.07, "hole_mass_mₑ": 6.7, "hole_masses_by_direction_mₑ": {"at 6° from b": 3.2, "at 9° from a": 10, "at 9° from the normal to the ab plane": 26}, "hole_density_of_states_mass_mₑ": 5.5, "effective_density_of_valence_states_at_300_K_per_cm3": 3.2e+20, "valence_top_at": "zone-boundary point k = (0.5, 0, 0.5)", "distance_to_the_next_valence_band_eV": 0.11}, "structure": {"cell": {"a": 9.041, "b": 9.139, "c": 10.596, "alpha": 72.44, "beta": 78.63, "gamma": 83.79}, "sites": [["N", "2i", 0.143, 0.1251, 0.4588], ["N", "2i", 0.2141, 0.0309, 0.0307], ["H", "2i", 0.0141, 0.7173, 0.3321], ["H", "2i", 0.0375, 0.2197, 0.1371], ["H", "2i", 0.1351, 0.5784, -0.0282], ["H", "2i", 0.1786, 0.3979, 0.2128], ["H", "2i", 0.1634, 0.0827, 0.774], ["H", "2i", 0.1736, 0.4927, 0.3365], ["H", "2i", 0.2176, 0.0239, 0.1292], ["H", "2i", 0.3108, 0.5358, 0.188], ["H", "2i", 0.2666, 0.3158, 0.5892], ["H", "2i", 0.3154, 0.9308, 0.8824], ["H", "2i", 0.3795, 0.4787, 0.5145], ["H", "2i", 0.3177, 0.4581, 0.7321], ["H", "2i", 0.3297, 0.4591, 0.9625], ["H", "2i", 0.3964, 0.3284, 0.4361], ["H", "2i", 0.4999, 0.2725, 0.0953], ["Cd", "2i", 0.3243, 0.9387, 0.4573], ["C", "2i", -0.0018, 0.27, 0.7706], ["C", "2i", 0.027, 0.1921, 0.4416], ["C", "2i", 0.0269, 0.2343, 0.0336], ["C", "2i", 0.0714, 0.6524, 0.0284], ["C", "2i", 0.0871, 0.6312, 0.1615], ["C", "2i", 0.0983, 0.1563, 0.8306], ["C", "2i", 0.1138, 0.1395, 0.9627], ["C", "2i", 0.1929, 0.5079, 0.2285], ["C", "2i", 0.3097, 0.9323, 0.9852], ["C", "2i", 0.3761, 0.3551, 0.5315], ["C", "2i", 0.3965, 0.3784, 0.7872], ["C", "2i", 0.4014, 0.3777, 0.9194], ["C", "2i", 0.4064, 0.829, 0.0644], ["C", "2i", 0.4053, 0.8278, 0.2001], ["C", "2i", 0.4901, 0.2786, 0.7287], ["C", "2i", 0.4965, 0.2752, 0.993], ["O", "2i", 0.3142, 0.9189, 0.2552], ["O", "2i", 0.4949, 0.2731, 0.6006], ["S", "2i", 0.1311, 0.7088, 0.5833], ["Cl", "2i", 0.44, 0.8855, 0.6659]], "relaxed_in": "r²SCAN+rVV10", "starting_structure": "a measured one from the Crystallography Open Database"}, "ground_state": {"method": "r²SCAN+rVV10", "program": "dft", "energy_above_hull_meV_per_atom": 221, "magnetic_order": "none"}, "notes_on_the_results": {"notes": ["Electrons, whose edge lies at the zone-boundary point k = (0, 0.5, 0.5): 3.22 mₑ along a, 25.8 at 6° from b and 1100 normal to the ab plane, with a harmonic mean of 8.58. Their density-of-states mass, with all bands and valleys, is 7.39 mₑ. At the edge's own wavevector, the next band lies 0.24 eV higher. Among the states within 0.1 eV of the edge, that vertical distance falls to about 0.07 eV.", "The remaining notes are on the crystal's structure and ground state.", "Its volume ends 6% smaller and its cell's b ends 6% shorter than in the measured structure from which it began. The calculation leaves out thermal and zero-point expansion."], "on_the_method": {"known_error": "We have no test on bands as narrow as its electrons' and holes', whose masses depend strongly on the functional, and whose real carriers often hop as small polarons."}}, "run_times": {"this_property": ["r²SCAN+rVV10 single point with band energies, 5 runs (76 atoms, 18 k-points): from 17 s (bands at 14 k-points) to 1.9 min (bands at 320 k-points) on 16 vCPUs (AMD EPYC), summing to 5.1 min.", "BoltzTraP2, band interpolation and Boltzmann transport (76 atoms, 4 bands, 303 irreducible k-points): 4 s on 4 vCPUs (AMD EPYC).", "Together these used 82 vCPU-minutes."]}}